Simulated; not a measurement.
{"formula": "BeO", "space_group": "P6_3mc", "property": "a dopant's or impurity's charge states, levels and formation energy", "of": {"defect": "C on O's site"}, "series": ["Guests on O's site in BeO (P6_3mc)", "C on O's site in different crystals"], "results": {"r²SCAN": {"method": {"name": "r²SCAN supercell at one k-point, searched from several starting structures in PBEsol, corrected for its size, and set against HSE06's band edges, with the energies of the states that are stable or nearly so from a larger supercell of 224 atoms", "program": "VASP 6.6.1 for the supercells and the alignment of the band edges, and our DFT code for the host's permittivities, gap in HSE06 and competing phases, with our own scripts for the search, the relaxations and the size correction", "known_error": "As it's run here, against 16 measured levels of s and p elements on a site (12 in Si or Ge), this method was 0.09 eV off on average, or 7% of the gap (34% at worst), where guessing mid-gap is 31% off. That passed our mark. It gave no value for 2 more. The tests of the method as it's run here weren't blind: the calculation, and our rules for which values count, were refined after results on those cases had been seen, though nothing was fitted to them. Formation energies were checked only for 8 interstitial 3d metals in Si, and were 0.43 eV (16%) from measured ones on average, and mostly too low.", "formation_energies": "They are VASP's, all lowered by 0.08 eV, which is our DFT code's difference from it on single points at a charge of −1, each with its own elements. That is because VASP's PAW files here are lighter."}, "values": {"host_band_gap_in_HSE06_eV": 9.56, "stable_charges": null, "transition_levels": [{"charges": "+6/+4", "above_valence_band_eV": 0.7, "below_conduction_band_eV": 8.87}, {"charges": "+4/+3", "above_valence_band_eV": 1.66, "below_conduction_band_eV": 7.91}, {"charges": "+3/+2", "above_valence_band_eV": null, "below_conduction_band_eV": null}, {"charges": "+2/+1", "above_valence_band_eV": null, "below_conduction_band_eV": null}, {"charges": "+1/0", "above_valence_band_eV": 3.13, "below_conduction_band_eV": 6.44}, {"charges": "0/-1", "above_valence_band_eV": 4.36, "below_conduction_band_eV": 5.2}, {"charges": "-1/-2", "above_valence_band_eV": 5.15, "below_conduction_band_eV": 4.41}], "formation_energy_with_fermi_level_at_valence_band_top_eV": {"+6": -4.83, "+4": -3.43, "+3": -1.77, "+2": null, "+1": 2.14, "0": 5.26, "-1": 9.63, "-2": 14.78}, "formation_energy_with_fermi_level_in_mid_gap_eV": 4.84, "growth_for_these_energies": {"favours_the_defect": "most", "chemical_potentials_from_elements_at_0_K_eV": {"C": 0.0, "O": -5.53}, "in_equilibrium_with": ["elemental C", "solid Be₂C from the Materials Project"]}, "unpaired_electrons": {"+6": 0, "+4": 0, "+3": 1, "+2": 0, "+1": 3, "0": 2, "-1": 1, "-2": 0}, "capture_of_a_carrier": {"charge_before": -2, "captures": "hole", "zero_phonon_line_eV": 5.15, "relaxation_energy_eV": 1.36, "mean_phonon_energy_meV": 117, "huang_rhys_factor": 11.6, "classical_barrier_to_nonradiative_capture_eV": 2.66, "emission_peak_if_radiative_eV": 3.8, "emission_width_at_300_K_eV": 0.95}}, "bader_charges": {"method": "Bader's partition of r²SCAN's density in our DFT code, on VASP's structures and spins, in units of e. They are usually much smaller than formal charges.", "by_the_cell's_charge": {"+6": {"guest": 2.05, "atom_that_it_replaces": -1.76, "nearest_neighbours": [{"element": "O", "count": 4, "in_the_perfect_crystal": -1.76}]}, "+4": {"guest": 1.0, "atom_that_it_replaces": -1.76, "nearest_neighbours": [{"element": "O", "count": 2, "mean_charge": -1.44, "in_the_perfect_crystal": -1.76}]}, "+3": {"guest": 0.41, "atom_that_it_replaces": -1.76, "nearest_neighbours": [{"element": "O", "count": 1, "mean_charge": -1.42, "in_the_perfect_crystal": -1.76}]}, "+1": {"guest": -1.03, "atom_that_it_replaces": -1.76, "nearest_neighbours": [{"element": "Be", "count": 4, "mean_charge": 1.74, "in_the_perfect_crystal": 1.76}]}, "0": {"guest": -1.74, "atom_that_it_replaces": -1.76, "nearest_neighbours": [{"element": "Be", "count": 4, "mean_charge": 1.73, "in_the_perfect_crystal": 1.76}]}, "−1": {"guest": -2.48, "atom_that_it_replaces": -1.76, "nearest_neighbours": [{"element": "Be", "count": 5, "mean_charge": 1.73, "in_the_perfect_crystal": 1.76}]}, "−2": {"guest": -3.21, "atom_that_it_replaces": -1.76, "nearest_neighbours": [{"element": "Be", "count": 5, "mean_charge": 1.73, "in_the_perfect_crystal": 1.76}]}}}, "second_code": {"method": "Our DFT code repeated the stable states in r²SCAN as single points on VASP's structures and spins, with its own PAW files and its own energies of the elements. It then searched each for a lower electronic state, with the spin free and the atoms held. The structures, the band edges, any change in a larger supercell and any hydrogen-like estimate are taken from the first calculation, so those aren't checked.", "levels_above_valence_band": {"(+6/+4)": {"VASP_eV": 0.7, "dft_eV": 0.72, "difference_as_percent_of_the_gap": 0.2}, "(+4/+3)": {"VASP_eV": 1.66, "dft_eV": 1.69, "difference_as_percent_of_the_gap": 0.4}, "(+1/0)": {"VASP_eV": 3.13, "dft_eV": 3.12, "difference_as_percent_of_the_gap": 0.0}, "(0/−1)": {"VASP_eV": 4.36, "dft_eV": 4.36, "difference_as_percent_of_the_gap": 0.0}, "(−1/−2)": {"VASP_eV": 5.15, "dft_eV": 5.14, "difference_as_percent_of_the_gap": -0.2}}, "formation_energy_from_the_elements_in_mid_gap": {"VASP_eV": 10.45, "dft_eV": 10.37, "difference_as_percent": -0.8}, "search_by_charge": {"+6": "It found no state more than 0.05 eV lower.", "+4": "It found no state more than 0.05 eV lower.", "+3": "It found no state more than 0.05 eV lower.", "+1": "It found no state more than 0.05 eV lower.", "0": "It found no state more than 0.05 eV lower.", "−1": "It found no state more than 0.05 eV lower.", "−2": "It found no state more than 0.05 eV lower."}}, "g0w0": {"method": "Our DFT code ran G₀W₀ from r²SCAN, without spin–orbit coupling, on the host's own cell, with a k-mesh of 5×5×3, and on the defect's closed shells, with the supercell's 104 sites and one k-point. A closed shell's quasiparticle gives the level with the atoms held, and our own code corrects that for the cell's size, taking its charge as a point. VASP's energy of the relaxation that follows is added where an electron leaves, and subtracted where one arrives. A level that takes several electrons at once is the mean of its steps. These levels weren't converged in the cell's size or checked against measurements, and a d or f level can depend strongly on the functional from which G₀W₀ starts.", "host's_gap_eV": 11.27, "levels": {"(+4/+3)": {"r²SCAN's_level_as_percent_of_HSE06's_gap": 17, "G₀W₀'s_level_above_its_valence_band_eV": 2.5, "as_percent_of_its_gap": 22, "steps": [{"from_charge": 4, "to_charge": 3, "G₀W₀'s_level_with_the_atoms_held_eV": 4.08, "change_in_a_larger_supercell_eV": 0.4}]}, "(−1/−2)": {"r²SCAN's_level_as_percent_of_HSE06's_gap": 54, "G₀W₀'s_level_above_its_valence_band_eV": 5.95, "as_percent_of_its_gap": 53, "steps": [{"from_charge": -2, "to_charge": -1, "G₀W₀'s_level_with_the_atoms_held_eV": 4.69, "r²SCAN's_relaxation_energy_eV": 1.36, "change_in_a_larger_supercell_eV": -0.1}]}}}}, "HSE06": {"method": {"name": "HSE06 supercell at one k-point, with the atoms relaxed from where r²SCAN left them after a search in PBEsol, and corrected for its size, with r²SCAN's changes of energy in a larger supercell of 224 atoms", "program": "Our DFT code, after the semilocal runs in VASP 6.6.1, with our own scripts for the search, the relaxations and the size correction", "known_error": "As it's run here, against 18 measured levels of s and p elements on a site (13 in Si or Ge), this method was 0.08 eV off on average, or 9% of the gap (36% at worst), and mostly too high, where guessing mid-gap is 32% off. That passed our mark. The tests of the method as it's run here weren't blind: the calculation, and our rules for which values count, were refined after results on those cases had been seen, though nothing was fitted to them."}, "values": {"host_band_gap_eV": 9.56, "stable_charges": null, "transition_levels": [{"charges": "+6/+4", "above_valence_band_eV": 0.77, "below_conduction_band_eV": 8.79}, {"charges": "+4/+3", "above_valence_band_eV": 1.83, "below_conduction_band_eV": 7.74}, {"charges": "+3/+1", "above_valence_band_eV": null, "below_conduction_band_eV": null}, {"charges": "+1/0", "above_valence_band_eV": 2.93, "below_conduction_band_eV": 6.63}, {"charges": "0/-1", "above_valence_band_eV": 4.2, "below_conduction_band_eV": 5.37}, {"charges": "-1/-2", "above_valence_band_eV": 4.96, "below_conduction_band_eV": 4.61}], "capture_of_a_carrier": {"charge_before": -2, "captures": "hole", "zero_phonon_line_eV": 4.96, "relaxation_energy_eV": 1.3, "mean_phonon_energy_meV": 118, "huang_rhys_factor": 11.0, "classical_barrier_to_nonradiative_capture_eV": 2.58, "emission_peak_if_radiative_eV": 3.66, "emission_width_at_300_K_eV": 0.93}}}, "DD-RSH-CAM": {"method": {"name": "DD-RSH-CAM supercell at one k-point, with the atoms relaxed from where r²SCAN left them after a search in PBEsol, and corrected for its size, with r²SCAN's changes of energy in a larger supercell of 224 atoms", "program": "Our DFT code, after the semilocal runs in VASP 6.6.1, with our own scripts for the search, the relaxations and the size correction", "known_error": "As it's run here, against 16 measured levels of s and p elements on a site (13 in Si or Ge), this method was 0.10 eV off on average, or 10% of the gap (42% at worst), and mostly too high, where guessing mid-gap is 31% off. That passed our mark. It gave no value for 2 more. The tests of the method as it's run here weren't blind: the calculation, and our rules for which values count, were refined after results on those cases had been seen, though nothing was fitted to them."}, "values": {"host_band_gap_eV": 11.66, "stable_charges": null, "transition_levels": [{"charges": "+6/+4", "above_valence_band_eV": 2.2, "below_conduction_band_eV": 9.46}, {"charges": "+4/+3", "above_valence_band_eV": 3.3, "below_conduction_band_eV": 8.36}, {"charges": "+3/+1", "above_valence_band_eV": null, "below_conduction_band_eV": null}, {"charges": "+1/0", "above_valence_band_eV": 4.46, "below_conduction_band_eV": 7.21}, {"charges": "0/-1", "above_valence_band_eV": 5.66, "below_conduction_band_eV": 6.01}, {"charges": "-1/-2", "above_valence_band_eV": 6.45, "below_conduction_band_eV": 5.21}], "capture_of_a_carrier": {"charge_before": 0, "captures": "electron", "zero_phonon_line_eV": 6.01, "relaxation_energy_eV": 1.62, "mean_phonon_energy_meV": 105, "huang_rhys_factor": 15.4, "classical_barrier_to_nonradiative_capture_eV": 2.96, "emission_peak_if_radiative_eV": 4.38, "emission_width_at_300_K_eV": 0.99}}}}, "formation_energy_from_the_elements_in_mid_gap": {"about": "The guest comes from its element at 0 K, and any atom that it replaces returns to its own, so no compound limits their chemical potentials. The Fermi level is in the middle of HSE06's gap, and each method has its own lowest charge there. The elements have r²SCAN's structures and magnetic orders in each method, but for weak moments and moves worth under 0.05 eV, and any change that r²SCAN found in a larger supercell is added in each. Unless it's noted otherwise, the r²SCAN and rev-vdW-DF2 values are VASP's, shifted by our DFT code's difference from it on single points in r²SCAN. The HSE06 value comes from the same code and supercells as its levels, with no dispersion forces. The rev-vdW-DF2 value comes from single points in VASP on r²SCAN's structures and spins, at each charge within 0.5 eV of the lowest in r²SCAN. HSE06's and rev-vdW-DF2's formation energies haven't been checked against measurements.", "r²SCAN": {"program": "VASP, shifted towards our DFT code", "charge": -1, "energy_eV": 10.37}, "HSE06": {"no_value": "It isn't settled in this method."}, "rev-vdW-DF2": {"program": "VASP, shifted towards our DFT code", "charge": -1, "energy_eV": 10.36}, "agreement": {"on_the_sign": "they agree", "spread_eV": 0.01, "spread_as_percent_of_the_mean_size": 0}}, "explaining_quantities": {"about": "These are for the first supercell, and the charges that came out stable, except those whose energy is only an estimate. Each functional relaxes from the last one's structure, and stops once it's predicted to gain under 8 meV more (16 in r²SCAN, after its first step), so distances may be a few hundredths of an Å off its own minimum, or still the last one's. One k-point can split bonds that should be equal, by as much as 6% for a soft centre in a narrow gap, and so a splitting of that size doesn't show a real distortion. A guest's move off its site may be false too. Orbitals are Kohn–Sham ones at the supercell's one k-point, which misses the band edges, and count from that functional's own valence-band top with no correction for the cell's charge, so they aren't transition levels. The nearest atoms needn't all be bonded.", "host_band_edges_on_r²SCAN's_structure_with_the_mean_potentials_aligned": {"r²SCAN": {"valence_band_top_eV": 0.0, "conduction_band_bottom_eV": 8.57}, "HSE06": {"valence_band_top_eV": -0.89, "conduction_band_bottom_eV": 8.67}}, "host_static_permittivity_in_r²SCAN_principal_values": [6.7, 6.7, 7.5], "r²SCAN": {"moments_and_shares": "within VASP's atomic spheres", "nearest_atoms_of_the_replaced_atom_Å": {"Be": [1.64, 1.64, 1.64, 1.65]}, "by_charge": {"+6": {"is_settled": false, "nearest_atoms_Å": {"O": [1.42, 1.43]}, "guest_off_its_site_Å": 1.61, "largest_move_of_a_host_atom_Å": 2.66, "the_cell's_moment_μB": 0, "highest_filled_orbital": {"eV": -0.35, "percent_on_the_guest": 0}, "lowest_empty_orbital": {"eV": 5.44, "percent_on_the_guest": 0}}, "+4": {"is_settled": false, "nearest_atoms_Å": {"O": [1.34], "Be": [1.7, 2.13]}, "guest_off_its_site_Å": 1.53, "largest_move_of_a_host_atom_Å": 0.75, "the_cell's_moment_μB": 0, "highest_filled_orbital": {"eV": -0.39, "percent_on_the_guest": 0}, "lowest_empty_orbital": {"eV": 3.33, "percent_on_the_guest": 51}}, "+3": {"is_settled": false, "nearest_atoms_Å": {"Be": [1.83, 2.14, 2.38]}, "guest_off_its_site_Å": 0.75, "largest_move_of_a_host_atom_Å": 0.91, "the_cell's_moment_μB": 1, "moment_on_the_guest_μB": 0.42, "highest_filled_orbital": {"eV": 1.09, "percent_on_the_guest": 48}, "lowest_empty_orbital": {"eV": 3.04, "percent_on_the_guest": 58}}, "+1": {"is_settled": false, "nearest_atoms_Å": {"Be": [1.89, 1.89, 1.89, 1.92]}, "guest_off_its_site_Å": 0.02, "largest_move_of_a_host_atom_Å": 0.28, "the_cell's_moment_μB": 3, "moment_on_the_guest_μB": 1.25, "highest_filled_orbital": {"eV": 0.3, "percent_on_the_guest": 39}, "lowest_empty_orbital": {"eV": 3.26, "percent_on_the_guest": 52}}, "0": {"is_settled": false, "no_atom_moved_in_this_functional": true, "nearest_atoms_Å": {"Be": [1.73, 1.76, 1.76, 1.8]}, "guest_off_its_site_Å": 0.06, "largest_move_of_a_host_atom_Å": 0.15, "the_cell's_moment_μB": 2, "moment_on_the_guest_μB": 0.8, "highest_filled_orbital": {"eV": 2.08, "percent_on_the_guest": 46}, "lowest_empty_orbital": {"eV": 3.82, "percent_on_the_guest": 48}}, "-1": {"is_settled": false, "nearest_atoms_Å": {"Be": [1.67, 1.71, 1.74, 1.76, 1.87]}, "guest_off_its_site_Å": 0.11, "largest_move_of_a_host_atom_Å": 0.76, "the_cell's_moment_μB": 1, "moment_on_the_guest_μB": 0.38, "highest_filled_orbital": {"eV": 2.38, "percent_on_the_guest": 44}, "lowest_empty_orbital": {"eV": 4.03, "percent_on_the_guest": 44}}, "-2": {"is_settled": false, "nearest_atoms_Å": {"Be": [1.64, 1.64, 1.64, 1.66, 1.74]}, "guest_off_its_site_Å": 0.12, "largest_move_of_a_host_atom_Å": 0.86, "the_cell's_moment_μB": 0, "highest_filled_orbital": {"eV": 3.2, "percent_on_the_guest": 41}, "lowest_empty_orbital": {"eV": 9.25, "percent_on_the_guest": 0}}}}, "HSE06": {"moments_and_shares": "Hirshfeld's and Voronoi's, in our DFT code", "nearest_atoms_of_the_replaced_atom_Å": {"Be": [1.64, 1.64, 1.64, 1.65]}, "by_charge": {"+6": {"is_settled": false, "guest_off_its_site_Å": 1.61, "largest_move_of_a_host_atom_Å": 2.66, "the_cell's_moment_μB": 0, "highest_filled_orbital": {"eV": -0.35, "percent_on_the_guest": 0}, "lowest_empty_orbital": {"eV": 6.75, "percent_on_the_guest": 0}}, "+4": {"is_settled": false, "nearest_atoms_Å": {"O": [1.32], "Be": [1.7, 2.1]}, "guest_off_its_site_Å": 1.56, "largest_move_of_a_host_atom_Å": 0.76, "the_cell's_moment_μB": 0, "highest_filled_orbital": {"eV": -0.39, "percent_on_the_guest": 2}, "lowest_empty_orbital": {"eV": 4.71, "percent_on_the_guest": 50}}, "+3": {"is_settled": false, "nearest_atoms_Å": {"O": [2.42], "Be": [1.82, 2.13]}, "guest_off_its_site_Å": 0.77, "largest_move_of_a_host_atom_Å": 0.92, "the_cell's_moment_μB": 1, "moment_on_the_guest_μB": 0.56, "highest_filled_orbital": {"percent_on_the_guest": 51}, "lowest_empty_orbital": {"eV": 4.54, "percent_on_the_guest": 57}}, "+1": {"is_settled": false, "nearest_atoms_Å": {"Be": [1.89, 1.89, 1.89, 1.92]}, "guest_off_its_site_Å": 0.02, "largest_move_of_a_host_atom_Å": 0.29, "the_cell's_moment_μB": 3, "moment_on_the_guest_μB": 1.83, "highest_filled_orbital": {"eV": 0.34, "percent_on_the_guest": 46}, "lowest_empty_orbital": {"eV": 4.31, "percent_on_the_guest": 57}}, "0": {"is_settled": false, "nearest_atoms_Å": {"Be": [1.74, 1.78, 1.78, 1.81]}, "guest_off_its_site_Å": 0.06, "largest_move_of_a_host_atom_Å": 0.16, "the_cell's_moment_μB": 2, "moment_on_the_guest_μB": 1.18, "highest_filled_orbital": {"eV": 2.33, "percent_on_the_guest": 52}, "lowest_empty_orbital": {"eV": 5.06, "percent_on_the_guest": 53}}, "-1": {"is_settled": false, "nearest_atoms_Å": {"Be": [1.68, 1.72, 1.75, 1.76, 1.86]}, "guest_off_its_site_Å": 0.11, "largest_move_of_a_host_atom_Å": 0.76, "the_cell's_moment_μB": 1, "moment_on_the_guest_μB": 0.55, "highest_filled_orbital": {"eV": 2.58, "percent_on_the_guest": 49}, "lowest_empty_orbital": {"eV": 5.13, "percent_on_the_guest": 49}}, "-2": {"is_settled": false, "nearest_atoms_Å": {"Be": [1.65, 1.65, 1.65, 1.66, 1.73]}, "guest_off_its_site_Å": 0.12, "largest_move_of_a_host_atom_Å": 0.87, "the_cell's_moment_μB": 0, "highest_filled_orbital": {"eV": 3.46, "percent_on_the_guest": 47}, "lowest_empty_orbital": {"eV": 10.24, "percent_on_the_guest": 0}}}}, "DD-RSH-CAM": {"moments_and_shares": "Hirshfeld's and Voronoi's, in our DFT code", "nearest_atoms_of_the_replaced_atom_Å": {"Be": [1.64, 1.64, 1.64, 1.65]}, "by_charge": {"+6": {"is_settled": false, "guest_off_its_site_Å": 1.6, "largest_move_of_a_host_atom_Å": 2.65, "the_cell's_moment_μB": 0, "highest_filled_orbital": {"eV": -0.39, "percent_on_the_guest": 0}, "lowest_empty_orbital": {"eV": 8.98, "percent_on_the_guest": 0}}, "+4": {"is_settled": false, "nearest_atoms_Å": {"Be": [1.7, 2.09]}, "guest_off_its_site_Å": 1.59, "largest_move_of_a_host_atom_Å": 0.76, "the_cell's_moment_μB": 0, "highest_filled_orbital": {"eV": -0.32, "percent_on_the_guest": 22}, "lowest_empty_orbital": {"eV": 7.3, "percent_on_the_guest": 48}}, "+3": {"is_settled": false, "nearest_atoms_Å": {"O": [2.42], "Be": [1.82, 2.13]}, "guest_off_its_site_Å": 0.77, "largest_move_of_a_host_atom_Å": 0.92, "the_cell's_moment_μB": 1, "moment_on_the_guest_μB": 0.57, "highest_filled_orbital": {"eV": 1.63, "percent_on_the_guest": 52}, "lowest_empty_orbital": {"eV": 7.07, "percent_on_the_guest": 57}}, "+1": {"is_settled": false, "nearest_atoms_Å": {"Be": [1.92, 1.92, 1.92, 1.96]}, "guest_off_its_site_Å": 0.02, "largest_move_of_a_host_atom_Å": 0.33, "the_cell's_moment_μB": 3, "moment_on_the_guest_μB": 1.9, "highest_filled_orbital": {"eV": 0.55, "percent_on_the_guest": 51}, "lowest_empty_orbital": {"eV": 6.92, "percent_on_the_guest": 57}}, "0": {"is_settled": false, "nearest_atoms_Å": {"Be": [1.74, 1.79, 1.79, 1.84]}, "guest_off_its_site_Å": 0.07, "largest_move_of_a_host_atom_Å": 0.17, "the_cell's_moment_μB": 2, "moment_on_the_guest_μB": 1.21, "highest_filled_orbital": {"eV": 2.76, "percent_on_the_guest": 53}, "lowest_empty_orbital": {"eV": 7.5, "percent_on_the_guest": 52}}, "-1": {"is_settled": false, "nearest_atoms_Å": {"Be": [1.69, 1.73, 1.76, 1.78, 1.87]}, "guest_off_its_site_Å": 0.1, "largest_move_of_a_host_atom_Å": 0.76, "the_cell's_moment_μB": 1, "moment_on_the_guest_μB": 0.56, "highest_filled_orbital": {"eV": 3.07, "percent_on_the_guest": 50}, "lowest_empty_orbital": {"eV": 7.62, "percent_on_the_guest": 48}}, "-2": {"is_settled": false, "nearest_atoms_Å": {"Be": [1.66, 1.66, 1.66, 1.67, 1.74]}, "guest_off_its_site_Å": 0.12, "largest_move_of_a_host_atom_Å": 0.87, "the_cell's_moment_μB": 0, "highest_filled_orbital": {"eV": 3.92, "percent_on_the_guest": 48}, "lowest_empty_orbital": {"eV": 12.4, "percent_on_the_guest": 0}}}}}, "structure": {"host": {"relaxed_in": "r²SCAN", "relaxed_by": "our DFT code", "cell": {"a": 2.691, "c": 4.371}, "sites": [["Be", "2b", "1/3", "2/3", 0], ["O", "2b", "1/3", "2/3", 0.3777]], "starting_structure": "a measured one from the Crystallography Open Database"}, "defect_in_r²SCAN": {"supercell_vectors_Å": [[6.727, 6.991, 0.0], [-2.691, 9.321, 0.0], [4.036, 2.33, 8.741]], "the_16_nearest_atoms_from_the_guest_by_charge_Å": {"+6, not settled": [["O", 0.0, -1.32, -0.51], ["O", -1.14, 0.7, -0.45], ["O", 0.01, 0.0, 1.42], ["O", 1.12, 0.72, -0.52], ["Be", -0.39, 1.55, -1.58], ["Be", 0.35, -1.37, 2.23], ["Be", -1.42, 0.88, 2.14], ["Be", 1.45, -2.3, -0.04], ["Be", 1.46, 0.9, 2.12], ["Be", -1.39, -2.26, -0.69], ["Be", -2.74, 0.01, -0.06], ["Be", 0.05, -1.44, -2.39], ["Be", 2.79, -0.02, -0.04], ["O", 0.0, 0.15, -2.8], ["Be", 1.36, 2.45, 0.01], ["Be", -1.4, 2.57, 0.08]], "+4, not settled": [["O", 0.95, 0.86, 0.27], ["O", -0.29, 0.07, -1.31], ["Be", -1.05, 0.01, 1.34], ["Be", 1.14, 1.06, -1.46], ["O", -1.92, 0.98, 0.5], ["Be", -0.43, -1.48, -1.95], ["Be", -1.98, 1.04, -1.14], ["Be", 2.36, 0.08, 1.03], ["O", 2.23, -1.41, 0.44], ["O", -0.49, 0.15, 2.71], ["Be", 1.18, -2.34, 1.1], ["O", 2.32, 0.14, -1.8], ["Be", 2.28, -1.41, -1.24], ["Be", 0.88, 2.64, 1.03], ["O", 0.94, -2.19, -1.78], ["O", 0.93, 2.53, -1.78]], "+3, not settled": [["O", 0.01, 0.61, -1.11], ["Be", 0.0, 1.37, 1.22], ["Be", 0.01, -0.76, -2.0], ["Be", -1.55, -1.41, 1.13], ["Be", 1.57, -1.43, 1.15], ["O", -1.38, 1.91, 0.58], ["O", 1.4, 1.9, 0.59], ["O", -1.39, -1.38, -1.75], ["O", 1.41, -1.38, -1.75], ["Be", -1.55, 1.94, -1.0], ["Be", 1.57, 1.93, -1.0], ["O", -2.64, -0.49, 0.51], ["O", 2.66, -0.5, 0.52], ["O", 0.01, 1.07, 2.74], ["Be", -2.69, -0.53, -1.15], ["Be", 2.7, -0.54, -1.15]], "+1, not settled": [["Be", 0.0, 1.78, 0.63], ["Be", 1.54, -0.89, 0.63], ["Be", -1.54, -0.89, 0.63], ["Be", 0.0, 0.0, -1.92], ["O", 1.36, -0.78, -2.19], ["O", -1.36, -0.78, -2.19], ["O", 0.0, 1.57, -2.19], ["O", -2.71, 0.0, 0.02], ["O", 1.36, -2.34, 0.02], ["O", 1.35, 2.35, 0.02], ["O", 2.71, -0.01, 0.02], ["O", -1.36, -0.78, 2.21], ["O", 0.0, 1.57, 2.21], ["O", -1.35, 2.35, 0.02], ["O", -1.36, -2.35, 0.02], ["O", 1.36, -0.79, 2.21]], "0, not settled": [["Be", 0.0, 0.12, -1.72], ["Be", -1.39, -0.84, 0.67], ["Be", 1.39, -0.84, 0.68], ["Be", 0.0, 1.71, 0.56], ["O", 1.35, -0.73, -2.17], ["O", -1.36, -0.73, -2.16], ["O", 2.68, 0.01, 0.06], ["O", -2.68, 0.02, 0.06], ["O", 1.36, -2.34, 0.06], ["O", -1.37, -2.34, 0.05], ["O", 0.0, 1.59, 2.21], ["Be", 0.0, 0.02, 2.74], ["O", 1.36, 2.39, 0.03], ["O", -1.36, 2.4, 0.03], ["O", 0.0, 1.66, -2.21], ["O", -1.37, -0.77, 2.29]], "-1, not settled": [["Be", 1.39, -0.83, 0.42], ["Be", -0.04, 0.01, -1.71], ["Be", -0.13, 1.68, 0.44], ["Be", -1.52, -0.75, 0.45], ["Be", -0.03, 0.01, 1.87], ["O", 1.38, -0.81, 2.1], ["O", -0.05, 1.64, 2.09], ["O", -1.46, -0.79, 2.09], ["O", 1.29, 2.36, -0.1], ["O", -1.41, -2.31, -0.1], ["O", 2.71, 0.01, -0.11], ["O", 1.33, -2.37, -0.11], ["O", 1.33, -0.77, -2.32], ["O", -0.05, 1.59, -2.3], ["O", -1.41, -0.77, -2.3], ["O", -2.81, 0.03, -0.1]], "-2, not settled": [["Be", 1.39, -0.8, 0.36], ["Be", -1.39, -0.8, 0.36], ["Be", 0.0, 1.6, 0.36], ["Be", -0.01, 0.0, -1.66], ["Be", 0.0, 0.0, 1.74], ["O", 0.0, 1.64, 2.07], ["O", 1.42, -0.83, 2.07], ["O", -1.43, -0.83, 2.07], ["O", 1.38, 2.39, -0.14], ["O", -2.77, 0.0, -0.14], ["O", 1.38, -2.39, -0.14], ["O", -1.39, -2.39, -0.14], ["O", 2.77, -0.01, -0.14], ["O", -1.38, 2.41, -0.14], ["O", 0.0, 1.58, -2.34], ["O", -1.38, -0.8, -2.34]]}}}, "notes": {"on all the methods": ["Charges from +6 to −2 were calculated, in a supercell of 104 atoms whose images lie 9.7 Å apart. There, at one mean-value k-point, away from Γ, VASP relaxed 152 defect structures with PBEsol, and then, with r²SCAN, the best at each charge that the defect held. A relaxation stops, often at its first step in the second functional, once it is predicted to gain under 4 meV more in the first or 8 meV in the second (16 after its first step), and that gain is counted. One that runs out of steps may have up to 50 meV left. The size correction (after Kumagai and Oba) uses a static permittivity of 6.7 to 7.5 by axis. Of the structures in PBEsol, 72 began from random distortions, at charges of +6, +4, +3, +2, +1, 0, −1 and −2, and seven of these came to no usable end. Where PBEsol left other forms near the best there, the lowest few were relaxed in r²SCAN too. Last, 20 in PBEsol began from the best structure of a nearby charge. That stage, with its finds carried to nearby charges, lowered the first supercell's own state by 0.22 eV at +6 and 0.25 eV at +4. Since the first supercell's size can decide between close structures, four more of them, at charges of +4 and +3, were relaxed in r²SCAN in a larger one too. For the charge +4 such a structure lies 0.23 eV (2% of HSE06's gap) below the earlier choice there, and 0.10 eV above it in the first supercell. It takes that one's place in both cells. A structure that was replaced didn't go on to the hybrids, in which it could be the lower.", "Only the nearest neighbours are listed, so longer bonds may be left out.", "Every value leaves out spin–orbit coupling, which in r²SCAN hardly changes the host's gap.", "The host was relaxed with its symmetry kept. On a coarser k-mesh that both codes took, VASP's gap with the supercell's PAW files differs from our DFT code's in HSE06 by +0.000 eV (+0.0%), and in DD-RSH-CAM by −0.006 eV (−0.1%).", "DD-RSH-CAM's share of exact exchange comes from the electronic permittivity in r²SCAN, and wasn't made self-consistent. Fitted to the screening in the random-phase approximation on r²SCAN's bands, its inverse range is 1.55 Å⁻¹.", "The search can still miss a lower structure. In 91 settled defects of a random sample, twelve further random starting structures at each charge that they held lowered the least energy at some Fermi level by over 0.1 eV in 11, in r²SCAN's first supercell. The median of those falls was 0.4 eV (17% of the gap), and the largest 1.9 eV. Counting unstable charges too, 27 of 424 states fell by over 0.1 eV. This record's values include no such further random structures.", "At a charge of +6 and +4, the stage with random starts replaced the search's earlier state, for a gain of under 0.5 eV. That earlier state may not have gone on to any larger supercell or hybrid, where it could be the lower. ", "To scale any error here, 0.1 eV is 1% of this crystal's gap in HSE06. The tests and other runs of ours that the methods' notes cite mostly used earlier builds of the programs."], "on r²SCAN": ["Aligned by the mean electrostatic potential, HSE06's valence-band top lies 0.89 eV below r²SCAN's, and its conduction-band bottom 0.10 eV above r²SCAN's, whose gap is 8.57 eV with the supercell's settings. Unless it is said below, a deep level stays put while those edges move, so its depth changes by that edge's shift.", "With r²SCAN, VASP also relaxed the states that are stable or nearly so in a larger supercell, of 224 atoms whose images lie 12.5 Å apart, and corrected them likewise. That changed their energies by −0.64 eV at +6, −0.03 eV at +5, −0.74 eV at +4, −0.35 eV at +3, −0.12 eV at +2, −0.03 eV at +1, −0.01 eV at 0, −0.01 eV at −1 and −0.11 eV at −2. The results include those changes, while the structures and the relaxation that follows a capture are the first cell's. Any other charge takes the change of the nearest one that was repeated, or of that one's earlier structure where the larger cell chose another. Counting from the valence-band top, and with the structures that the larger cell chose, the first cell alone gave (+6/+4) at 0.75 eV; (+4/+3) at 1.26 eV; (+3/+1) at 1.79 eV; (+1/0) at 3.11 eV; (0/−1) at 4.36 eV; (−1/−2) at 5.25 eV. Not all of that is settled. A still larger cell might move (+4/+3) and (+3/+1) by up to as much again, either way.", "The level (+6/+4) takes more than one electron at once (negative U), and there the charge +5 lies 1.47 eV higher.", "At a charge of −2, it has 5 Be at 1.64 to 1.74 Å, where O had 4 Be at 1.64 Å, and one Be atom has moved 0.9 Å towards the defect's site. At a charge of −1, with one unpaired electron and 49% of the atoms' spin on one C, it has 5 Be at 1.67 to 1.87 Å, where O had 4 Be at 1.64 Å, and one Be atom has moved 0.8 Å towards the defect's site. At a charge of 0, with two unpaired electrons and 57% of the atoms' spin on one C, it has 4 Be at 1.73 to 1.80 Å, where O had 4 Be at 1.64 Å. At a charge of +1, with three unpaired electrons and 62% of the atoms' spin on one C, it has 4 Be at 1.89 to 1.92 Å, where O had 4 Be at 1.64 Å.", "At a charge of −2 the defect can capture a hole from the valence-band top, which frees 5.15 eV. The atoms then move, by 0.9 amu^½ Å in mass-weighted distance, and give 1.36 eV to phonons, so the emission peaks at 3.80 eV. Of that relaxation, 0.46 eV is the correction for the cell's size, mostly for the ions' polarisation beyond it. The motion and its forces are only those within the cell. By the forces that set off that motion, the phonons' mean energy is 117 meV, and so the Huang–Rhys factor is 12. That makes the band 0.94 eV wide at half its height in the cold, and 0.95 eV at 300 K. The two states' parabolas cross 2.7 eV up, which is the classical barrier to capture without light. Any error in HSE06's gap passes into these energies. Stiff modes rule the phonons' mean energy, so the Huang–Rhys factor is a lower bound. The hole is taken from its band's edge, though by this method it first traps itself in this crystal, by 0.62 eV, which would lower the zero-phonon line by as much. In our tests of an earlier version of this method in GaN, emission peaks were 0.15 to 0.9 eV too low, or 4 to 26% of its gap.", "At a charge of +6 the correction for the cell's size is 9.5 eV. It takes the charge as a point, and hasn't been tested here at so high a charge, so what rests on that state is less sure than usual.", "The closed shell at a charge of +2 came out unstable beside a stable open one, from whose structure it may not have been started. So a lower form or spin of it may have been missed, and its energy and levels aren't settled.", "These numbers aren't settled, and are only for information. The charges that came out stable are +6, +4, +3, +1, 0, −1 and −2. With the Fermi level at the valence-band top, the formation energy came out at 0.40 eV at a charge of +2. Counted from the valence-band top, the runs put the level (+3/+1) at 1.96 eV.", "With the Fermi level at the valence-band top, the formation energy is −2.66 eV at a charge of +5. By these runs that charge is never stable.", "O₂ is taken as no richer than at 1000 K and 1 bar, and all else is at 0 K. With the Fermi level less than 0.86 eV above the valence-band top, or less than 2.18 eV below the conduction-band bottom, its energy is below zero, so it would form until it had pushed the Fermi level back.", "The size correction reaches 9.5 eV in the first supercell, so the energy at a charge of +6, +4 and +3 is less sure. The level (+6/+4) lies inside r²SCAN's own valence band, and would leave the gap if it moved with that edge to HSE06's. By this method, the last hole at a charge of +6 is bound hardly more deeply, if at all, than one that traps itself in the perfect crystal, which gains 0.62 eV with its self-interaction avoided. So it may belong or pass to the host, and that charge may not be stable. Its structure at a charge of +6 and +4 isn't described here, and may differ by bonds that are broken or made. HSE06 often makes so wide a gap too narrow, by a few tenths of an eV or, in the widest, by over 2 eV, so levels may lie further from one edge or both than is given, and one just inside the true gap may be missed. The edges' error also passes into the formation energies of charged states, and of those with a shallow or localised carrier.", "The chemical potentials rest on energies at 0 K in r²SCAN, by our DFT code, of the elements, the host and any competing phases, each relaxed within its symmetry and searched for lower magnetic states in small cells. Those phases were picked from lists of known and predicted crystals by earlier calculations and learned potentials' estimates, so one may have been missed. Unmeasured cells that seem to be only the host with a little of the guest weren't counted."], "on HSE06": ["Our DFT code then relaxed the perfect cell and nine of the defect's structures in HSE06, on the same lattice. The perfect cell's atoms hardly moved. The valence-band top and the gap of 9.56 eV are HSE06's by our DFT code for the crystal's own cell, whose atoms were relaxed likewise, but on a k-mesh and with its symmetry kept. That hardly changed the gap.", "The study in r²SCAN has these doubts. The closed shell at a charge of +2 came out unstable beside a stable open one, from whose structure it may not have been started. So a lower form or spin of it may have been missed, and its energy and levels aren't settled. The hybrid started only from its structures, so a level beside a charge of +2 isn't settled here either.", "At each structure's end our DFT code searched for a lower electronic state, with the net spin free. The atoms were held in that search, so it can miss a state that is lower only once they have moved. For the states that count it found none more than 0.03 eV lower.", "With r²SCAN, VASP also relaxed the states that are stable or nearly so in a larger supercell, of 224 atoms whose images lie 12.5 Å apart, and corrected them likewise. That changed their energies by −0.64 eV at +6, −0.03 eV at +5, −0.74 eV at +4, −0.35 eV at +3, −0.12 eV at +2, −0.03 eV at +1, −0.01 eV at 0, −0.01 eV at −1 and −0.11 eV at −2. HSE06 wasn't run in that cell, and its energies at those charges are given the same changes. A still larger cell might move a level by up to as much again, either way. Any other charge takes the change of the nearest one that was repeated, or of that one's earlier structure where the larger cell chose another.", "As the Fermi level rises through the gap, the defect's charge seems to go from +6 to +4, then +3, then +1, then 0, then −1, then −2. (+6/+4) lies 0.77 eV above the valence-band top and 8.79 eV below the conduction-band bottom. It takes more than one electron at once (negative U), and there the charge +5 lies 1.44 eV higher. (+4/+3) lies 1.83 eV above the valence-band top and 7.74 eV below the conduction-band bottom. (+3/+1) isn't settled, and came out 2.06 eV above the valence-band top and 7.51 eV below the conduction-band bottom. It takes more than one electron at once, but there the charge +2 lies 0.03 eV higher, so near that a negative U isn't shown. (+1/0) lies 2.93 eV above the valence-band top and 6.63 eV below the conduction-band bottom. (0/−1) lies 4.20 eV above the valence-band top and 5.37 eV below the conduction-band bottom. (−1/−2) lies 4.96 eV above the valence-band top and 4.61 eV below the conduction-band bottom.", "Counting from the valence-band top, the study from r²SCAN's energies, in the same gap, has (+6/+4) at 0.70 eV; (+4/+3) at 1.66 eV; (+3/+1) at 1.95 eV; (+1/0) at 3.13 eV; (0/−1) at 4.36 eV; (−1/−2) at 5.15 eV. Not all of that study's levels are settled.", "At a charge of −2, it has 5 Be at 1.65 to 1.73 Å, where O had 4 Be at 1.64 Å, and one Be atom has moved 0.9 Å towards the defect's site. At a charge of −1, with one unpaired electron and 55% of the atoms' spin on one C, it has 5 Be at 1.68 to 1.86 Å, where O had 4 Be at 1.64 Å, and one Be atom has moved 0.8 Å towards the defect's site. At a charge of 0, with two unpaired electrons and 59% of the atoms' spin on one C, it has 4 Be at 1.74 to 1.81 Å, where O had 4 Be at 1.64 Å. At a charge of +1, with three unpaired electrons and 61% of the atoms' spin on one C, it has 4 Be at 1.89 to 1.92 Å, where O had 4 Be at 1.64 Å.", "At a charge of +2 it can rearrange, but the best such structure that was found misses being stable by 0.03 eV where it comes nearest: it has 1 O at 1.36 Å and 2 Be at 1.70 Å, where O had 4 Be at 1.64 Å (of which 2 Be are now 2.36 Å away), and lies 0.7 Å off the site.", "The defect's own relaxation in HSE06 gained 0.03 eV at +6, 0.04 eV at +5, 0.04 eV at +4, 0.03 eV at +3, 0.02 eV at +2, 0.00 eV at +1, 0.01 eV at 0, 0.01 eV at −1 and 0.01 eV at −2.", "At a charge of −2 the defect can capture a hole from the valence-band top, which frees 4.96 eV. The atoms then move, by 0.9 amu^½ Å in mass-weighted distance, and give 1.30 eV to phonons, so the emission peaks at 3.66 eV. Of that relaxation, 0.46 eV is the correction for the cell's size, mostly for the ions' polarisation beyond it. The motion and its forces are only those within the cell. By the forces that set off that motion, the phonons' mean energy is 118 meV, and so the Huang–Rhys factor is 11. That makes the band 0.92 eV wide at half its height in the cold, and 0.93 eV at 300 K. The two states' parabolas cross 2.6 eV up, which is the classical barrier to capture without light. Any error in HSE06's gap passes into these energies. Stiff modes rule the phonons' mean energy, so the Huang–Rhys factor is a lower bound. This hybrid's light, as it's calculated here, wasn't checked against measurement.", "At a charge of +6 the correction for the cell's size is 9.4 eV. It takes the charge as a point, and hasn't been tested here at so high a charge, so what rests on that state is less sure than usual.", "In the study in r²SCAN, the last hole at a charge of +6 is bound hardly more deeply, if at all, than one that traps itself in the perfect crystal, which gains 0.62 eV with its self-interaction avoided. So it may belong or pass to the host, and that charge may not be stable. HSE06 often makes so wide a gap too narrow, by a few tenths of an eV or, in the widest, by over 2 eV, so levels may lie further from one edge or both than is given, and one just inside the true gap may be missed."], "on DD-RSH-CAM": ["Our DFT code then relaxed the perfect cell and nine of the defect's structures in DD-RSH-CAM, on the same lattice. The perfect cell's atoms hardly moved. The valence-band top and the gap of 11.66 eV are DD-RSH-CAM's by our DFT code for the crystal's own cell, whose atoms were relaxed likewise, but on a k-mesh and with its symmetry kept. That narrowed the gap by 0.01 eV. DD-RSH-CAM's share of exact exchange falls from 100% at short range to 34% at long range, which is the inverse of the crystal's electronic permittivity, and is half way between at 0.3 Å.", "The study in r²SCAN has these doubts. The closed shell at a charge of +2 came out unstable beside a stable open one, from whose structure it may not have been started. So a lower form or spin of it may have been missed, and its energy and levels aren't settled. The hybrid started only from its structures, so a level beside a charge of +2 isn't settled here either.", "At each structure's end our DFT code searched for a lower electronic state, with the net spin free. The atoms were held in that search, so it can miss a state that is lower only once they have moved. For the states that count it found none more than 0.03 eV lower.", "With r²SCAN, VASP also relaxed the states that are stable or nearly so in a larger supercell, of 224 atoms whose images lie 12.5 Å apart, and corrected them likewise. That changed their energies by −0.64 eV at +6, −0.03 eV at +5, −0.74 eV at +4, −0.35 eV at +3, −0.12 eV at +2, −0.03 eV at +1, −0.01 eV at 0, −0.01 eV at −1 and −0.11 eV at −2. DD-RSH-CAM wasn't run in that cell, and its energies at those charges are given the same changes. A still larger cell might move a level by up to as much again, either way. Any other charge takes the change of the nearest one that was repeated, or of that one's earlier structure where the larger cell chose another.", "As the Fermi level rises through the gap, the defect's charge seems to go from +6 to +4, then +3, then +1, then 0, then −1, then −2. (+6/+4) lies 2.20 eV above the valence-band top and 9.46 eV below the conduction-band bottom. It takes more than one electron at once (negative U), and there the charge +5 lies 1.42 eV higher. (+4/+3) lies 3.30 eV above the valence-band top and 8.36 eV below the conduction-band bottom. (+3/+1) isn't settled, and came out 3.56 eV above the valence-band top and 8.10 eV below the conduction-band bottom. It takes more than one electron at once (negative U), and there the charge +2 lies 0.10 eV higher. (+1/0) lies 4.46 eV above the valence-band top and 7.21 eV below the conduction-band bottom. (0/−1) lies 5.66 eV above the valence-band top and 6.01 eV below the conduction-band bottom. (−1/−2) lies 6.45 eV above the valence-band top and 5.21 eV below the conduction-band bottom.", "Counting from the valence-band top, the study from r²SCAN's energies, in HSE06's gap of 9.6 eV, has (+6/+4) at 0.70 eV; (+4/+3) at 1.66 eV; (+3/+1) at 1.95 eV; (+1/0) at 3.13 eV; (0/−1) at 4.36 eV; (−1/−2) at 5.15 eV. That puts (+6/+4) 8.86 eV, (+4/+3) 7.91 eV, (+3/+1) 7.61 eV, (+1/0) 6.44 eV, (0/−1) 5.20 eV and (−1/−2) 4.41 eV below HSE06's conduction-band bottom. Not all of that study's levels are settled.", "At a charge of −2, it has 5 Be at 1.66 to 1.74 Å, where O had 4 Be at 1.64 Å, and one Be atom has moved 0.9 Å towards the defect's site. At a charge of −1, with one unpaired electron and 57% of the atoms' spin on one C, it has 5 Be at 1.69 to 1.87 Å, where O had 4 Be at 1.64 Å, and one Be atom has moved 0.8 Å towards the defect's site. At a charge of 0, with two unpaired electrons and 60% of the atoms' spin on one C, it has 4 Be at 1.74 to 1.84 Å, where O had 4 Be at 1.64 Å. At a charge of +1, with three unpaired electrons and 63% of the atoms' spin on one C, it has 4 Be at 1.92 to 1.96 Å, where O had 4 Be at 1.64 Å.", "At a charge of +2 it can rearrange, but the best such structure that was found misses being stable by 0.10 eV where it comes nearest: it has 1 O at 1.35 Å and 2 Be at 1.69 Å, where O had 4 Be at 1.64 Å (of which 2 Be are now 2.39 Å away), and lies 0.7 Å off the site.", "The defect's own relaxation in DD-RSH-CAM gained 0.11 eV at +6, 0.10 eV at +5, 0.14 eV at +4, 0.09 eV at +3, 0.07 eV at +2, 0.02 eV at +1, 0.02 eV at 0, 0.03 eV at −1 and 0.02 eV at −2.", "At a charge of 0 the defect can capture an electron from the conduction-band bottom, which frees 6.01 eV. The atoms then move, by 2.7 amu^½ Å in mass-weighted distance, and give 1.62 eV to phonons, so the emission peaks at 4.38 eV. Of that relaxation, 0.51 eV is the correction for the cell's size, mostly for the ions' polarisation beyond it. The motion and its forces are only those within the cell. By the forces that set off that motion, the phonons' mean energy is 105 meV, and so the Huang–Rhys factor is 15. That makes the band 0.97 eV wide at half its height in the cold, and 0.99 eV at 300 K. The two states' parabolas cross 3.0 eV up, which is the classical barrier to capture without light. Any error in DD-RSH-CAM's gap passes into these energies. Stiff modes rule the phonons' mean energy, so the Huang–Rhys factor is a lower bound. This hybrid's light, as it's calculated here, wasn't checked against measurement.", "At a charge of +6 the correction for the cell's size is 9.4 eV. It takes the charge as a point, and hasn't been tested here at so high a charge, so what rests on that state is less sure than usual.", "In the study in r²SCAN, the last hole at a charge of +6 is bound hardly more deeply, if at all, than one that traps itself in the perfect crystal, which gains 0.62 eV with its self-interaction avoided. So it may belong or pass to the host, and that charge may not be stable. In our tests on oxides of Zn, Cd or main-group metals, DD-RSH-CAM's gap was usually wider than the measured one, in nine of them by 0.7 eV on average. So this gap may be too wide, and levels may lie nearer one edge or both than is given."]}, "run_times": ["HSE06 single point, with a search for lower states, in our DFT code, 2 runs (104 atoms): 123 to 735 s each on 8 vCPUs (AMD EPYC, Intel Xeon).", "HSE06 relaxation, with a search for lower states, in our DFT code, 10 runs (104 atoms): 90 to 1,364 s each on 8 vCPUs (AMD EPYC, Intel Xeon).", "HSE06 band edges of the host in our DFT code, 2 runs (4 atoms): 5 to 6 s each on 16 vCPUs (AMD EPYC).", "HSE06 relaxation of the host's own cell in our DFT code (4 atoms): 7 s on 8 vCPUs (AMD EPYC).", "DD-RSH-CAM single point, with a search for lower states, in our DFT code, 2 runs (104 atoms): 230 to 1,128 s each on 8 vCPUs (AMD EPYC, Intel Xeon).", "DD-RSH-CAM relaxation, with a search for lower states, in our DFT code, 11 runs (104 atoms): 180 to 2,383 s each on 8 vCPUs (AMD EPYC, Intel Xeon).", "DD-RSH-CAM band edges of the host in our DFT code (4 atoms): 6 s on 16 vCPUs (AMD EPYC).", "DD-RSH-CAM relaxation of the host's own cell in our DFT code (4 atoms): 14 s on 8 vCPUs (AMD EPYC).", "DD-RSH-CAM band edges of the host in our DFT code (4 atoms): 28 s on 8 vCPUs (Intel Xeon).", "HSE06 single point of a reference in our DFT code, 2 runs (2 to 4 atoms): 10 to 24 s each on 8 vCPUs (AMD EPYC).", "r²SCAN single point, with a search for lower states, in our DFT code, 8 runs (104 atoms): 50 to 186 s each on 8 vCPUs (AMD EPYC, Intel Xeon).", "r²SCAN single point of a reference in our DFT code, 2 runs (2 to 4 atoms): 4 to 9 s each on 8 vCPUs (AMD EPYC).", "G₀W₀ of the host in our DFT code (4 atoms): 12 s on 16 vCPUs (Intel Xeon).", "G₀W₀ of a doped supercell in our DFT code, 2 runs (104 atoms): 105 s each on 16 vCPUs (Intel Xeon)."]}